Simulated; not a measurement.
{"formula": "BaSi4O9", "space_group": "P-6c2", "property": "barrier to an ion's migration", "of": {"ion": "Ba", "charge": 2, "mechanism": "interstitial", "path": "the easiest"}, "method": {"name": "HSE06 in a supercell, on paths from nudged elastic bands in the learned potential PET-MAD", "program": "The DFT code, with UPET 0.3.1 and ASE 3.30 for the paths"}, "notes": ["The barrier is the least energy, above the lowest form of one isolated interstitial, at which the hops that were found join into an endless path. The energy to make the interstitial, its binding to other defects, and zero-point motion are left out.", "The supercell has 84 atoms and repeats every 9.4 Å, with the crystal's lattice held. The interstitial is made by adding Ba²⁺, against a uniform background charge, so no polaron goes with it. The lattice is r²SCAN's, and HSE06's own could give another barrier. The potential has no notion of charge, so its own energies may be those of another charge.", "The potential's own values, the hops' lengths and the size corrections come from structures that the learned potential PET-MAD relaxed and DFT didn't. The potential was trained on r²SCAN, and has no notion of charge.", "Each energy has its own size correction, for the strain between the defect and its periodic copies, which the potential finds in a cell of 252 atoms. By a sum over point charges, the charge's interaction with its copies makes the barrier too high by about 0.4 eV divided by the static permittivity, which wasn't calculated.", "HSE06 samples the supercell's whole zone with one special k-point.", "Fixed settings of the search for hops, unless a run says otherwise: BFGS relaxes the defect's forms to 0.015 eV/Å or for 150 steps, whichever comes first. A band starts with 5 to 9 images between its ends, and has springs of 1 eV/Å² and the improved tangent. FIRE moves it to 0.3 eV/Å or for 25 steps, and then, with its top image climbing and looser limits for the others, to 0.04 eV/Å or for 80 steps. A band that passes a resting place is split there. A top image that hasn't settled is then moved on its own, by BFGS. A hop is given up if its ends relax to other places, if over 0.12 eV/Å is left on its top image, or if an atom jumps over 2.2 Å between images. In a larger cell BFGS relaxes each form and saddle to 0.01 eV/Å or for 110 steps, with a saddle kept from moving along its band. Any band still running 120 minutes into the search is stopped, and so is any relaxation at 180 minutes.", "Fixed settings of DFT's correction of a hop: it takes up to 10 quasi-Newton steps, which start from the potential's force constants and move no atom over 0.2 Å. They end once the next is predicted to change the energy by under 0.02 eV, or 0.06 after the last that is allowed, and that change is added. A saddle whose first forces reach 0.15 eV/Å (rms) is also tested by a step off it, if any step is left. HSE06 takes its own such steps after the semilocal functional's, from that one's geometry and force constants wherever it has settled the cell.", "The remaining notes are on the crystal's structure and ground state.", "The gap in r²SCAN is typically 20 to 30% too narrow, by our tests."], "caution": "Some of these results are doubtful; see the notes after them.", "values": {"barrier_eV": 3.56, "path_crosses_the_crystal": "in the ab plane", "hops_calculated_in_DFT": [{"between": "two like interstitial sites", "atoms_move_by_Å": [3.76, 3.76], "saddle_above_the_lowest_form_eV": 3.56}], "neighbours_of_the_ion_that_moves_farthest": {"at_the_limiting_saddle": "6 O at 2.40 to 2.70 Å and 6 Si at 3.06 to 3.54 Å", "nearest_other_atom_there": "Ba at 3.08 Å", "nearest_O_there_had_they_not_moved": "1.82 to 2.94 Å", "nearest_O_when_it_is_on_its_lattice_site": "6 at 2.77 Å"}, "size_correction_in_the_barrier_eV": 0.19, "by_the_learned_potential_alone": {"barrier_eV": 3.67, "energies_along_the_limiting_hop_without_size_correction_eV": [0.0, 0.57, 2.05, 3.11, 3.49, 3.18, 2.18, 0.61, 0.0], "limiting_hop_bows_by_Å": 0.2}}, "structure": {"cell": {"a": 6.511, "c": 9.376}, "sites": [["Ba", "2a", 0, 0, 0], ["Si", "2c", "1/3", "2/3", 0], ["Si", "6k", 0.4544, 0.0328, 0.25], ["O", "6k", 0.4024, 0.2567, 0.25], ["O", "12l", 0.1102, 0.4395, 0.107]], "relaxed_in": "r²SCAN", "starting_structure": "a calculated one from the Materials Project"}, "ground_state": {"method": "r²SCAN", "program": "dft", "energy_above_hull_meV_per_atom": 9, "magnetic_order": "none"}, "notes_on_the_results": {"notes": ["As the potential relaxes it, without DFT, the interstitial is at (0.67, 0.33, 0.00), with 12 O at 2.70 to 2.93 Å and 6 Si at 3.07 Å.", "For comparison, r²SCAN by the DFT code puts the limiting saddle 3.73 eV above the same form of the interstitial, with the same correction for the cell's size, where HSE06 has 3.56.", "On the interstitial and the saddle as r²SCAN had relaxed them, HSE06 found forces of 0.05 and 0.06 eV/Å (rms), so small that the gain from relaxing was only estimated.", "The potential's own barrier is rough, as any over 3 eV is, since a potential learns few cells that are so squeezed.", "In the supercell the potential has 3.49 eV for the saddle that limits its own easiest path, and on the same structures, with no atom moved, a second potential, PET-OMat, has 3.38 eV.", "The search follows a limited number of forms and hops, and can miss a lower path. Of 2 candidate hops, 1 was followed to a saddle."]}, "run_times": {"this_property": ["HSE06 single point, 3 runs: from 28 s (28 atoms, 18 k-points) to 41 s (85 atoms, 1 k-point, charged cell) on 16 vCPUs (AMD EPYC), summing to 1.7 min.", "r²SCAN single point, 5 runs: from 13 s (28 atoms, 18 k-points) to 23 s (85 atoms, 1 k-point, charged cell) on 4 vCPUs (AMD EPYC), summing to 98 s.", "The learned potential PET-MAD, relaxations and nudged elastic bands for an interstitial's hops (85 atoms, at least 1 path, minima and saddles relaxed again with 253 atoms): 7.5 min on 16 vCPUs (Intel Xeon).", "The learned potential PET-MAD, finite-difference Hessian to precondition DFT's steps, 2 runs (85 atoms): 1.9 to 2.0 min each on 4 vCPUs (Intel Xeon).", "Together these used 2.8 vCPU-hours."]}}